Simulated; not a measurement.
{"formula": "Ag2CdSnTe3S", "space_group": "Cm", "property": "surface energy and band edges", "of": {"face": "(1 1 -1)", "terminations": ["half a plane of Cd, with S at 0.79 Å beneath it as cut", "half a plane of Cd, with Te at 0.64 Å beneath it as cut"]}, "method": {"name": "r²SCAN+rVV10 on a slab", "program": "dft"}, "notes": ["The cut leaves half of one plane on each side, and a face that ends in a whole plane can have very different values.", "The cut breaks 3.4 Cd–Te (2.83 to 2.85 Å), 2.3 Ag–S (2.50 Å), 2.3 Ag–Te (2.79 Å) and 1.1 Cd–S (2.59 Å) bonds per nm², for the two new faces together.", "The slab's two sides differ, so its energy and stress are their means, and any pair of numbers is in the order of the terminations.", "The slab is bare and stoichiometric. A learned potential (PET-OMat) chose its cut and starting positions, from which r²SCAN+rVV10 relaxed it, with its middle held.", "The values leave out spin–orbit coupling.", "The remaining notes are on the crystal's structure and ground state.", "The ground state's two gaps alone don't show whether spin–orbit coupling has inverted the bands.", "r²SCAN+rVV10 puts Cu's and Ag's filled d levels too high, so such a compound's gap is typically 0.6 to 1.1 eV too narrow, and can close."], "caution": "Some of these results are doubtful; see the notes after them.", "structure": {"cell": {"a": 8.717, "b": 8.92, "c": 7.634, "beta": 124.19}, "sites": [["Ag", "4b", 0, 0.2223, 0], ["Cd", "2a", 0.4851, 0, 0.4593], ["Sn", "2a", 0.0106, 0, 0.4704], ["Te", "2a", 0.6248, 0, 0.2001], ["Te", "4b", 0.1201, 0.2478, 0.7316], ["S", "2a", 0.1262, 0, 0.2415]], "relaxed_in": "r²SCAN+rVV10", "starting_structure": "a calculated one from the Open Quantum Materials Database", "slab": {"atoms": 64, "thickness_A": 22.3, "surface_cell": {"a": 7.71, "b": 11.74, "gamma": 76.7}}}, "values": {"mean_surface_energy_J_per_m2": null, "ionisation_energy_eV": null, "electron_affinity_eV": null}, "ground_state": {"method": "r²SCAN+rVV10", "program": "dft", "energy_above_hull_meV_per_atom": 53, "magnetic_order": "none"}, "notes_on_the_results": {"notes": ["More than 3.5 Å below the face, neighbouring atoms move 0.8 Å against each other as the slab relaxes, so it may no longer be a piece of this crystal. So its figures are unreliable, and none is given as a value."], "on_the_method": {"known_error": "None applies, since it gives no value."}}, "run_times": {"this_property": ["The learned potential PET-OMat, first guess at the structure, which DFT may not use (8 atoms): 10 s on 4 vCPUs (Intel Xeon).", "The learned potential PET-OMat, screening and relaxations of candidate slabs, 4 runs (at most 128 atoms): from 61 s (1 face) to 5.6 min (13 faces) on 16 vCPUs, summing to 9.3 min.", "r²SCAN+rVV10 single point (24 atoms, 25 k-points, cell with vacuum): 4 s on one H100 GPU.", "r²SCAN+rVV10 single point, 4 runs (8 atoms): from 24 s (128 k-points) to 3.3 min (864 k-points) on 4 vCPUs, summing to 5.4 min.", "r²SCAN+rVV10 single point, 2 runs (32 atoms, cell with vacuum): 51 s (20 k-points) and 2.3 min (72 k-points) on 16 vCPUs (AMD EPYC).", "r²SCAN+rVV10 relaxation in a fixed cell, 12 runs (cell with vacuum): from 25 s (24 atoms, 12 k-points, 6 steps) to 7.2 min (64 atoms, 6 k-points, 11 steps) on 16 vCPUs, summing to 26 min.", "r²SCAN+rVV10 single point, 29 runs: from 9 s (24 atoms, 9 k-points, cell with vacuum) to 7.4 min (64 atoms, 35 k-points, cell with vacuum) on 16 vCPUs, summing to 66 min.", "r²SCAN+rVV10 single point (16 atoms, 72 k-points): 76 s on 4 vCPUs (Intel Xeon 6975P-C).", "r²SCAN+rVV10 single point with band energies, 4 runs (cell with vacuum): from 43 s (32 atoms, 20 k-points, bands at 20 k-points) to 2.2 min (64 atoms, 12 k-points, bands at 17 k-points) on 16 vCPUs (AMD EPYC), summing to 7.3 min.", "HSE06 single point with band energies, 2 runs (8 atoms, 75 k-points): 48 s (bands at 3 k-points) and 50 s (bands at 5 k-points) on 16 vCPUs (AMD EPYC).", "HSE06 single point (8 atoms, 75 k-points): 59 s on 16 vCPUs (Intel Xeon 6975P-C).", "r²SCAN+rVV10 single point with band energies (8 atoms, 75 k-points, bands at 1 k-point): 8 s on 4 vCPUs (AMD EPYC 9R45).", "HSE06 single point, 2 runs (24 atoms, 9 k-points, cell with vacuum): 2.8 to 3.2 min each on 16 vCPUs (Intel Xeon).", "Together these used 33 vCPU-hours and 4 s of an H100.", "These runs were for 8 cuts of its faces together."]}}